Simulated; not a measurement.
{"formula": "Ca8MgAu2", "space_group": "C2/m", "property": "electric field gradients and quadrupole couplings", "method": {"name": "r²SCAN", "program": "dft", "known_error": "These runs use's own PAW data, which differ from the ground state's."}, "notes": ["The gradients are for atoms at rest. Vzz is the tensor's principal value of largest size. A coupling is the size of eQVzz/h, for the isotope's tabulated quadrupole moment Q (Stone, IAEA, INDC(NDS)-0833, 2021). A site's number counts its element's sites in the structure's order.", "Spin–orbit coupling is left out, which can move the gradients at and beside Au. In our tests it moved some heavy elements' by next to nothing, and Bi's in Bi₂Se₃ by over half."], "caution": "Some of these results are doubtful; see the notes after them.", "structure": {"cell": {"a": 9.431, "b": 13.773, "c": 5.881, "beta": 103.98}, "sites": [["Ca", "4g", 0, 0.2482, 0], ["Ca", "4i", 0.382, 0, 0.2006], ["Ca", "8j", 0.1951, 0.1317, 0.584], ["Mg", "2a", 0, 0, 0], ["Au", "4h", 0, 0.3161, 0.5]], "relaxed_in": "r²SCAN", "starting_structure": "a calculated one from the Alexandria database"}, "values": {"sites": {"Ca1": {"Vzz_1e21_V_per_m2": -2.8, "asymmetry": 0.8, "isotope": "43Ca", "quadrupole_coupling_size_MHz": 2.76, "highest_NQR_line_MHz": 0.552}, "Ca2": {"Vzz_1e21_V_per_m2": 2.06, "asymmetry": 0.15, "isotope": "43Ca", "quadrupole_coupling_size_MHz": 2.03, "highest_NQR_line_MHz": 0.434}, "Ca3": {"Vzz_1e21_V_per_m2": -1.75, "asymmetry": 0.83, "isotope": "43Ca", "quadrupole_coupling_size_MHz": 1.73, "highest_NQR_line_MHz": 0.343}, "Mg": {"Vzz_1e21_V_per_m2": -0.89, "asymmetry": 0.4, "isotope": "25Mg", "quadrupole_coupling_size_MHz": 4.28, "highest_NQR_line_MHz": 1.25}, "Au": {"Vzz_1e21_V_per_m2": -4.92, "asymmetry": 0.27, "Vzz_axis": "at 52° to its shortest bond (to Ca)", "isotope": "197Au", "quadrupole_coupling_size_MHz": 65.1, "highest_NQR_line_MHz": 33.0}}}, "ground_state": {"method": "r²SCAN", "program": "dft", "energy_above_hull_meV_per_atom": 42, "magnetic_order": "none"}, "notes_on_the_results": {"notes": ["By Löwdin's projections in the DFT code, Au's d orbitals hold 9.67 electrons, and dxy + dx²−y² − (dxz + dyz)/2 − dz² is +0.01, with z along the axis of Vzz. These counts move charge from anions to cations, so they compare only between sites with like neighbours, and to about 0.03 electron. A positive imbalance makes Vzz more positive, but uneven p orbitals, which aren't counted, often outweigh it.", "The gradient at Au is less sure than the known error says. Those of linear gold(I) were 11 to 38% too small, and those of square-planar gold(III) up to 1.9 mm/s off, most of all where the measured one is near zero.", "At Ca1, Ca2, Ca3 and Mg, a coarser mesh of k-points may change the gradient by up to a quarter, or by 0.04 × 10²¹ V/m² where it is small.", "Where the asymmetry is near 1, Vzz's sign and axis say little."]}, "run_times": {"this_property": ["r²SCAN single point with electric field gradients (11 atoms, 588 k-points): 4.8 min on 4 vCPUs (Intel Xeon).", "r²SCAN single point with electric field gradients on a coarser k-mesh as a check (11 atoms, 288 k-points): 92 s on 4 vCPUs (Intel Xeon).", "r²SCAN single point (11 atoms, 288 k-points): 23 s on 16 vCPUs (AMD EPYC).", "Together these used 31 vCPU-minutes."]}}